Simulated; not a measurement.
{"formula": "Fe5Ni7", "space_group": "C2/m", "property": "Bader charges", "method": {"name": "r²SCAN, with Bader's analysis of the density", "program": "our DFT code", "known_error": "In our tests on over 100 crystals, our DFT code's and VASP's mean charges of an element differed by 0.01 e in the median, and by about 0.3 e at most, in perchlorates, where our DFT code's match a calculation with all the electrons."}, "notes": ["Sites are numbered by element in the order of the structure's list, and are given only where an element's atoms differ by 0.05 e or more.", "A Bader charge is not an oxidation state: in a salt it's usually smaller, and in an alloy it also counts how the atoms share the space.", "Our own script averages the atoms' charges, and gives any maximum of the density on a bond between two like atoms of a non-metal or metalloid to those atoms.", "Electrons between the atoms, as in an electride, count as an atom's unless the density has a maximum there.", "The remaining notes are on the crystal's structure and ground state.", "r²SCAN puts the magnetic metals Cr, Fe and Co too low in energy beside many of their compounds, so one that has been made can seem unstable, most of all where that element is among its competing phases.", "r²SCAN can give a metal moments that are too large, or that the real one lacks, and can choose the wrong order."], "values": {"mean_charges_e": {"Fe": 0.31, "Ni": -0.22}, "charges_of_unlike_sites_e": {"Fe1": 0.42, "Fe2": 0.23, "Fe3": 0.34, "Ni1": -0.23, "Ni2": -0.16, "Ni3": -0.21, "Ni4": -0.3}, "mean_basin_volumes_Å3": {"Fe": 10.7, "Ni": 11.4}}, "structure": {"cell": {"a": 12.715, "b": 2.553, "c": 9.204, "beta": 116.79}, "sites": [["Fe", "2a", 0, 0, 0], ["Fe", "4i", 0.1625, 0, 0.4882], ["Fe", "4i", 0.2948, 0, 0.2462], ["Ni", "2d", 0, 0.5, 0.5], ["Ni", "4i", 0.0376, 0, 0.749], ["Ni", "4i", 0.3348, 0, 0.0029], ["Ni", "4i", 0.3691, 0, 0.7543]], "relaxed_in": "r²SCAN", "starting_structure": "a calculated one from the Alexandria database"}, "ground_state": {"method": "r²SCAN", "program": "our DFT code", "energy_above_hull_meV_per_atom": 60, "magnetic_order": "ferromagnetic"}, "notes_on_the_results": {"notes": ["The remaining notes are on the crystal's structure and ground state.", "Another structure of this formula, one from Alexandria in space group C2/m too but with its atoms arranged differently, lies 14 meV per atom below the crystal."]}, "run_times": {"this_property": ["Our DFT code, r²SCAN single point with Bader charges (12 atoms, 735 k-points, spin-polarised): 2.0 min on 16 vCPUs (AMD EPYC)."]}}